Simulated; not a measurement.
{"formula": "La2AuAlSe5", "space_group": "Cmc2_1", "property": "refractive index and optical absorption", "method": {"name": "r²SCAN+rVV10 by independent particles, moved to HSE06's gap, without excitons, local fields, phonons or spin–orbit coupling", "program": "dft", "known_error": "In our tests on 54 crystals with direct gaps over 1.2 eV, it missed the refractive index measured below the gap by 3% on average, while Abbe numbers were about a quarter too high, and absorption near the edge was often only half the measured."}, "notes": ["If p, d or f levels of Au form a band edge, spin–orbit coupling mixes them, which can brighten a weak or forbidden transition, though not one that parity forbids, and can shrink the spread between polarisations. r²SCAN+rVV10 misplaces the f levels of La, so the transitions from or to them are unreliable.", "The onsets share the error of HSE06's gap. In our tests on 150 semiconductors to which it gave 1 to 4 eV, HSE06 missed the measured gap by 0.3 eV on average, and was up to about 1 eV too narrow in ionic ones.", "The remaining notes are on the crystal's structure and ground state.", "The gap in r²SCAN+rVV10 is typically 20 to 30% too narrow, by our tests."], "caution": "Some of these results are doubtful; see the notes after them.", "values": {"refractive_index_at_long_wavelengths": 2.92, "electronic_permittivity": 8.5, "refractive_index_at_589_nm": 3.36, "refractive_index_at_589_nm_by_polarisation": {"along a": 3.44, "along b": 3.28, "along c": 3.35}, "birefringence_at_long_wavelengths": 0.066, "birefringence_at_589_nm": 0.152, "abbe_number": null, "onset_of_direct_absorption_at_1_per_μm_eV": 1.91, "onset_above_band_gap_eV": 0.12, "onset_of_direct_absorption_at_10_per_μm_eV": 2.62, "direct_absorption_at_589_nm_per_μm": 1.5, "efficiency_of_an_ideal_solar_cell_0.5_μm_thick_by_direct_absorption_percent": 22.0}, "structure": {"cell": {"a": 4.195, "b": 18.317, "c": 11.651}, "sites": [["La", "4a", 0, 0.1166, 0], ["La", "4a", 0, 0.1137, 0.3838], ["Au", "4a", 0, 0.2492, 0.5919], ["Al", "4a", 0, 0.4095, 0.2142], ["Se", "4a", 0, 0.0371, 0.6354], ["Se", "4a", 0, 0.307, 0.3454], ["Se", "4a", 0, 0.3215, 0.0412], ["Se", "4a", 0, 0.3683, 0.6924], ["Se", "4a", 0, 0.4897, 0.3945]], "relaxed_in": "r²SCAN+rVV10", "starting_structure": "a calculated one from the Alexandria database"}, "ground_state": {"method": "r²SCAN+rVV10", "program": "dft", "energy_above_hull_meV_per_atom": 80, "magnetic_order": "none"}, "notes_on_the_results": {"notes": ["Every transition is moved up by 0.38 eV, which makes the least direct gap 1.84 eV, as in HSE06. The band gap in HSE06 is 1.78 eV, and without phonons nothing is absorbed between the two.", "The transition across r²SCAN+rVV10's least direct gap, at Γ, is weak: its Kane energy 2|p|²/m is 0.69 eV, as a mean over polarisations (0.46 along a, 1.6 along b and 0.00 along c). That is summed over the 2 transitions within about 0.03 eV of the lowest. The first transition at that point whose mean Kane energy is 1 eV or more lies 0.62 eV higher.", "Some polarisation reaches 1 per μm at 1.86 eV, and at 2.14 eV all of them do, a spread of 0.28 eV. By axis, it is first reached at 1.90 eV along a, 1.86 eV along b and 2.14 eV along c.", "Up to 9 eV, the mean ε₂, smoothed by 0.1 eV, has a peak of 11 at 5.0 eV.", "Light of 589 nm lies above the direct gap, so the index there is the real part of a complex one, which we haven't tested and which can change fast with the wavelength. The mean index rises by 0.2812 from 656 to 486 nm, for an Abbe number of 8.4, which doesn't count, since the crystal absorbs at or near those wavelengths.", "Sunlight (AM1.5G) offers 20.1 mA/cm² above the band gap of 1.78 eV, of which a film 500 nm thick on a mirror, with no reflection at its front, absorbs 16.2 by direct transitions. With only the radiative loss of a perfect absorber with that gap, a film's efficiency would be 22.0%.", "Spin–orbit coupling, which is left out, narrows the least direct gap by 0.08 eV, and may move the onsets by as much."]}, "run_times": {"this_property": ["HSE06 single point with band energies (18 atoms, 60 k-points, bands at 3 k-points): 74 s on 32 vCPUs (AMD EPYC).", "r²SCAN+rVV10 single point with independent-particle optics (18 atoms, 40 k-points, 20-point k-mesh for the optics, 254 bands, k·p interpolation between the k-points): 3.8 min on 4 vCPUs (AMD EPYC).", "r²SCAN+rVV10 single point with independent-particle optics (18 atoms, 40 k-points, 1 k-point for the optics, 75 empty bands): 1.9 min on 4 vCPUs (Intel Xeon).", "Together these used 62 vCPU-minutes."]}}